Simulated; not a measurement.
{"formula": "CdPdF6", "space_group": "R-3", "property": "point defect", "of": {"defect": "Pd on Cd's site"}, "method": {"name": "HSE06 supercell at one k-point, with the atoms held where r²SCAN left them after a search in PBEsol, and corrected for its size", "program": "VASP 6.6.1, with our DFT code for the band gap and the permittivities, and pydefect 0.10.1 for the correction"}, "notes": ["Charges from +4 to −2 were calculated, in a supercell of 64 atoms whose images lie 10.2 Å apart. There, at one mean-value k-point, away from Γ, VASP relaxed 21 defect structures with PBEsol, and then, with r²SCAN, the best at each charge that the defect held. A relaxation stops, often at its first step in the second functional, once it is predicted to gain under 4 meV more in the first or 8 meV in the second, and that gain is counted. One that runs out of steps may have up to 50 meV left. The size correction (after Kumagai and Oba) uses a static permittivity of 5.4 to 6.2 by axis.", "VASP then ran HSE06 on five of the defect's structures and on the perfect cell, with the atoms held. Those are the states that were stable in r²SCAN or might become so, with any other spin that lay lowest in PBEsol but that neither of the two could hold, and the hybrid hasn't tested any other charge. The valence-band top is the perfect cell's highest level, moved by r²SCAN's step from its k-point to the true top, and the gap of 4.1 eV is HSE06's by our DFT code.", "Where Pd has a partly filled d or f shell, its levels are less sure, since its structures and spins come from semilocal functionals, and a hybrid too can misplace such a shell.", "Each charge's spin was chosen at a k-point that splits degenerate levels, and in PBEsol unless another came close there, so a higher one may be the true one. Only the nearest neighbours are listed, so longer bonds may be left out.", "In such a compound of Pd, HSE06's gap may be too wide as well as too narrow, and the levels' depths err with it.", "The remaining notes are on the crystal's structure and ground state.", "In our tests on compounds of Rh, Ir, Pd, Pt or Au with oxygen or a halogen, the gap in r²SCAN was typically 30 to 50% narrower than HSE06's, which may itself be too wide."], "caution": "Some of these results are doubtful; see the notes after them.", "structure": {"cell": {"a": 5.085, "c": 14.476}, "sites": [["Cd", "3a", 0, 0, 0], ["Pd", "3b", 0, 0, 0.5], ["F", "18f", 0.0217, 0.3673, 0.0892]], "relaxed_in": "r²SCAN", "starting_structure": "a calculated one from the Materials Project"}, "values": {"host_band_gap_eV": 4.08, "stable_charges": null, "transition_levels": [{"charges": "+2/+1", "above_valence_band_eV": 0.34, "below_conduction_band_eV": 3.74}, {"charges": "+1/0", "above_valence_band_eV": 1.48, "below_conduction_band_eV": 2.6}, {"charges": "0/-1", "above_valence_band_eV": null, "below_conduction_band_eV": null}]}, "ground_state": {"method": "r²SCAN", "program": "our DFT code", "energy_above_hull_meV_per_atom": 0, "magnetic_order": "none"}, "notes_on_the_results": {"notes": ["The study in r²SCAN has these doubts. At a charge of −1, but for the move of the conduction-band bottom to HSE06's, electrons are bound hardly more deeply than in the perfect crystal, if at all, and may lie on the host. So that charge isn't counted. At a charge of −2, but for the move of the conduction-band bottom to HSE06's, electrons are bound hardly more deeply than in the perfect crystal, if at all, and may lie on the host. So that charge isn't counted. Whether a charge more negative than 0 is stable isn't known, since that turns on an energy that this method can't give. The hybrid ran only on its structures, so a level beside a charge of −1 and −2 isn't settled here either.", "As the Fermi level rises through the gap, the defect's charge seems to go from +2 to +1, then 0, then −1. (+2/+1) lies 0.34 eV above the valence-band top and 3.74 eV below the conduction-band bottom. (+1/0) lies 1.48 eV above the valence-band top and 2.60 eV below the conduction-band bottom. (0/−1) isn't settled, and came out 4.08 eV above the valence-band top and 0.00 eV below the conduction-band bottom.", "Counting from the valence-band top, the study from r²SCAN's energies, in the same gap, has (+2/+1) at 0.80 eV; (+1/0) at 1.63 eV; (0/−1) at 3.57 eV; (−1/−2) at 4.07 eV. Not all of that study's levels are settled.", "At a charge of +2, it has 6 F at 1.97 Å, where Cd had 6 F at 2.23 Å. At a charge of +1, with one unpaired electron and 71% of the atoms' spin on one Pd, it has 6 F at 1.99 to 2.14 Å, where Cd had 6 F at 2.23 Å. At a charge of 0, with two unpaired electrons and 77% of the atoms' spin on one Pd, it has 6 F at 2.12 Å, where Cd had 6 F at 2.23 Å. At a charge of −1, with one unpaired electron and 64% of the atoms' spin on one Pd, it has 6 F at 2.10 Å, where Cd had 6 F at 2.23 Å.", "At a charge of +2, HSE06 leaves a force of 1.0 eV/Å, net of any in the perfect cell, on an atom, so that state might gain up to some tenths of an eV by relaxing."], "on_the_method": {"known_error": "This sort of defect wasn't checked systematically, but donors' levels deeper than 0.1 eV were 0.3 eV from measured ones on average, and anion vacancies' 0.5 eV."}}, "run_times": {"this_property": ["Our DFT code, r²SCAN single point (8 atoms, 98 k-points): 5 s on 4 vCPUs (Intel Xeon).", "Our DFT code, HSE06 single point with band energies (8 atoms, 98 k-points, bands at 1 k-point): 40 s on 16 vCPUs (Intel Xeon).", "Our DFT code, r²SCAN single point with band energies (8 atoms, 196 k-points, bands at 4 k-points): 10 s on 4 vCPUs (Intel Xeon).", "Our DFT code, r²SCAN DFPT Γ-point phonons, permittivity and Born charges with their ground state (8 atoms, 162 k-points, further k-points of its own for the field's response): 20 s on 16 vCPUs (Intel Xeon).", "pydefect, finite-size charge corrections, 24 runs: 1 to 3 s each on 4 vCPUs, summing to 49 s.", "Its runs, timed or not, include those on the perfect crystal, and the semilocal search for the defect's structures."]}}